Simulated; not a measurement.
{"formula": "Rb2PbS2", "space_group": "P2_1/c", "property": "refractive index and optical absorption", "method": {"name": "r²SCAN+rVV10 by independent particles, moved to HSE06's gap, without excitons, local fields, phonons or spin–orbit coupling", "program": "dft", "known_error": "In our tests on 54 crystals with direct gaps over 1.2 eV, it missed the refractive index measured below the gap by 3% on average, while Abbe numbers were about a quarter too high, and absorption near the edge was often only half the measured."}, "notes": ["If p, d or f levels of Pb form a band edge, spin–orbit coupling mixes them, which can brighten a weak or forbidden transition, though not one that parity forbids, and can shrink the spread between polarisations.", "The onsets share the error of HSE06's gap. In our tests on 150 semiconductors to which it gave 1 to 4 eV, HSE06 missed the measured gap by 0.3 eV on average, and was up to about 1 eV too narrow in ionic ones.", "The remaining notes are on the crystal's structure and ground state.", "Without spin–orbit coupling, the gap in r²SCAN+rVV10 of a compound of Pb, Bi or Po can be far wider than the real one, as it is in PbTe and Bi₂Te₃.", "With spin–orbit coupling a gap in r²SCAN+rVV10 is usually too narrow, so it needn't be nearer the real one than the gap without."], "caution": "Some of these results are doubtful; see the notes after them.", "structure": {"cell": {"a": 10.65, "b": 8.289, "c": 8.124, "beta": 105.72}, "sites": [["Rb", "4e", 0.0343, 0.2335, 0.0164], ["Rb", "4e", 0.3157, 0.6482, -0.0036], ["Pb", "4e", 0.357, 0.146, 0.9294], ["S", "4e", 0.1488, 0.5346, 0.2799], ["S", "4e", 0.46, 0.5327, 0.7063]], "relaxed_in": "r²SCAN+rVV10", "starting_structure": "a calculated one from the Open Quantum Materials Database"}, "values": {"refractive_index_at_long_wavelengths": 2.14, "electronic_permittivity": 4.6, "refractive_index_at_589_nm": 2.31, "refractive_index_at_589_nm_by_polarisation": {"along b": 2.25, "at 11° from c": 2.27, "at 27° from a": 2.42}, "birefringence_at_long_wavelengths": 0.138, "birefringence_at_589_nm": 0.167, "abbe_number": null, "onset_of_direct_absorption_at_1_per_μm_eV": 2.71, "onset_above_band_gap_eV": 0.48, "onset_of_direct_absorption_at_10_per_μm_eV": 3.15, "direct_absorption_at_589_nm_per_μm": 0, "efficiency_of_an_ideal_solar_cell_0.5_μm_thick_by_direct_absorption_percent": 8.4}, "ground_state": {"method": "r²SCAN+rVV10", "program": "dft", "energy_above_hull_meV_per_atom": 10, "magnetic_order": "none"}, "notes_on_the_results": {"notes": ["Every transition is moved up by 0.38 eV, which makes the least direct gap 2.23 eV, as in HSE06. That is also its band gap.", "The transition across r²SCAN+rVV10's least direct gap, at Γ, is forbidden or nearly so: its Kane energy 2|p|²/m is under 0.01 eV. The first transition at that point whose mean Kane energy is 1 eV or more lies 0.90 eV higher.", "Direct absorption that is under 1 per μm, but can still matter in a thick piece, begins at the least direct gap of 2.23 eV.", "Some polarisation reaches 1 per μm at 2.63 eV, and at 2.75 eV all of them do, a spread of 0.12 eV. The first polarisation lies at 46° from a and the last along a, 47° apart.", "Up to 9 eV, the mean ε₂, smoothed by 0.1 eV, has a peak of 6.9 at 5.4 eV.", "The mean index rises by 0.1883 from 656 to 486 nm, for an Abbe number of 7.0, which doesn't count, since the crystal absorbs at or near those wavelengths.", "Sunlight (AM1.5G) offers 10.1 mA/cm² above the band gap of 2.23 eV, of which a film 500 nm thick on a mirror, with no reflection at its front, absorbs 4.8. With only the radiative loss of a perfect absorber with that gap, a film's efficiency would be 8.4%.", "Spin–orbit coupling, which is left out, narrows the least direct gap by 0.15 eV, and may move the onsets by as much. The absorption at 589 nm could then be much stronger."]}, "run_times": {"this_property": ["HSE06 single point with band energies (20 atoms, 18 k-points, bands at 6 k-points): 35 s on 32 vCPUs (Intel Xeon).", "r²SCAN+rVV10 single point with independent-particle optics (20 atoms, 24 k-points, 206 bands, k·p interpolation between the k-points): 3.9 min on 4 vCPUs (Intel Xeon).", "r²SCAN+rVV10 single point with independent-particle optics (20 atoms, 24 k-points, 1 k-point for the optics, 41 empty bands): 18 s on 16 vCPUs (AMD EPYC).", "Together these used 39 vCPU-minutes."]}}